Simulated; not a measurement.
{"formula": "Y2AgO2", "space_group": "I4/mmm", "property": "Bader charges", "method": {"name": "r²SCAN, with Bader's analysis of the density", "program": "our DFT code", "known_error": "In our tests on over 100 crystals, our DFT code's and VASP's mean charges of an element differed by 0.01 e in the median, and by about 0.3 e at most, in perchlorates, where our DFT code's match a calculation with all the electrons."}, "notes": ["A Bader charge is not an oxidation state: in a salt it's usually smaller, and in an alloy it also counts how the atoms share the space.", "Our own script averages the atoms' charges, and gives any maximum of the density on a bond between two like atoms of a non-metal or metalloid to those atoms.", "Electrons between the atoms, as in an electride, count as an atom's unless the density has a maximum there."], "structure": {"cell": {"a": 3.905, "c": 11.931}, "sites": [["Ag", "2a", 0, 0, 0], ["Y", "4e", 0, 0, 0.3405], ["O", "4d", 0, 0.5, 0.25]], "relaxed_in": "r²SCAN", "starting_structure": "a calculated one from the Alexandria database"}, "values": {"mean_charges_e": {"Ag": -1.2, "Y": 2.04, "O": -1.44}, "mean_basin_volumes_Å3": {"Ag": 35.0, "Y": 14.5, "O": 13.5}}, "ground_state": {"method": "r²SCAN", "program": "our DFT code", "energy_above_hull_meV_per_atom": 41, "magnetic_order": "none"}, "run_times": {"this_property": ["Our DFT code, r²SCAN single point with Bader charges (5 atoms, 972 k-points): 8 s on 4 vCPUs (AMD EPYC)."]}}